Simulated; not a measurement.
{"series": "Permittivity and gap: perovskite ATiO₃ with 1 Y for A and 1 Al for Ti in 8 formula units, with its cations in a quasi-random order, stress-free", "what_changes": "A", "about": "These values are gathered from the members' own records, and the series may have further members that aren't given here. A pair of members is compared in the methods that have both. The methods disagree on it if two put it in opposite orders, each by more than any stated margin, and it's otherwise too close to tell if one is within that margin. Signs are counted likewise. A percentage is null where the mean size is within the margin. Agreement between methods doesn't show that they're right.", "quantities": [{"quantity": "1000 over the mean static permittivity", "methods_and_checks": [{"for": ["Ba"], "about": "DFT in VASP at 0 K, in small ordered cells, from structures that the learned potential PET-MAD proposed. Each functional has its own relaxations. A ferroelectric cell's permittivity is that of one frozen domain. So a dopant or strain that makes it more polar can lower it here, and yet raise it at room temperature, by bringing the Curie point nearer. No such permittivity has a check against measurements. Of the checks against measurements that bear on such cells, r²SCAN+rVV10 passed 2 and missed 3, as the members' records say. It missed the check of changes with doping and alloying. A doped cell is one arrangement in one shape of cell, either of which can decide the sign of a change."}, {"for": ["Ca"], "about": "DFT in VASP at 0 K, in small ordered cells, from structures that the learned potential PET-MAD proposed. Each functional has its own relaxations. A ferroelectric cell's permittivity is that of one frozen domain. So a dopant or strain that makes it more polar can lower it here, and yet raise it at room temperature, by bringing the Curie point nearer. No such permittivity has a check against measurements. Of the checks against measurements that bear on such cells, r²SCAN+rVV10 passed 2 and missed 3, as the members' records say. It missed the check of changes with doping and alloying. A doped cell is one arrangement in one shape of cell, either of which can decide the sign of a change. Undoped CaTiO₃'s permittivity in r²SCAN+rVV10 is about 290 to 590 along its axes, against a measured 170 at room temperature (quoted by Železný and others)."}, {"for": ["Sr"], "about": "DFT in VASP at 0 K, in small ordered cells, from structures that the learned potential PET-MAD proposed. Each functional has its own relaxations. A ferroelectric cell's permittivity is that of one frozen domain. So a dopant or strain that makes it more polar can lower it here, and yet raise it at room temperature, by bringing the Curie point nearer. No such permittivity has a check against measurements. Of the checks against measurements that bear on such cells, r²SCAN+rVV10 passed 2 and missed 3, as the members' records say. It missed the check of changes with doping and alloying. A doped cell is one arrangement in one shape of cell, either of which can decide the sign of a change. Undoped SrTiO₃ is slightly ferroelectric here in r²SCAN+rVV10 and PBEsol, but not in the LDA, so a change that undoes this can raise its permittivity. The real crystal isn't polar even when cold, because of its ions' quantum motion, which is left out here."}], "members": [{"member": "Ba", "note": "By formal charges, its ions' shifts give a polarisation in µC/cm² of 21.3 in r²SCAN+rVV10, 22.3 in PBEsol and 18.3 in the LDA. Its own record lists a doubt.", "r²SCAN+rVV10": 9.6, "PBEsol": 8.8, "LDA": 6.8}, {"member": "Ca", "note": "By formal charges, its ions' shifts give a polarisation in µC/cm² of 5.8 in r²SCAN+rVV10, 6.4 in PBEsol and 4.6 in the LDA. Its own record lists a doubt.", "r²SCAN+rVV10": 8.3, "PBEsol": 7.4, "LDA": 10.4}, {"member": "Sr", "note": "By formal charges, its ions' shifts give a polarisation in µC/cm² of 10.5 in r²SCAN+rVV10, 12.4 in PBEsol and 9.3 in the LDA. Its own record lists a doubt.", "r²SCAN+rVV10": 6.9, "PBEsol": 7.9, "LDA": 8.9}], "agreement": {"margin": 0.3, "all methods": {"on_each_member's_sign": {"agree": 3, "disagree": 0}, "on_each_pair's_order": {"agree": 0, "disagree": 3}}, "PBEsol against r²SCAN+rVV10": {"on_each_member's_sign": {"agree": 3, "disagree": 0}, "on_each_pair's_order": {"agree": 2, "disagree": 1}, "mean_difference": -0.233, "mean_absolute_difference_as_percent_of_the_mean_size": 10.9, "mean_absolute_difference_in_changes_between_members_as_percent_of_their_mean_size": 70.4}, "LDA against r²SCAN+rVV10": {"on_each_member's_sign": {"agree": 3, "disagree": 0}, "on_each_pair's_order": {"agree": 1, "disagree": 2}, "mean_difference": 0.433, "mean_absolute_difference_as_percent_of_the_mean_size": 27.8, "mean_absolute_difference_in_changes_between_members_as_percent_of_their_mean_size": 181.5}}}, {"quantity": "the permittivity between fields of ±1 MV/cm along the most polarisable axis", "methods_and_checks": ["DFT in VASP at 0 K, in small ordered cells, from structures that the learned potential PET-MAD proposed. Each functional has its own relaxations. Of the checks against measurements that bear on such cells, r²SCAN+rVV10 passed none and missed 1, as the members' records say. A doped cell is one arrangement in one shape of cell, either of which can decide the sign of a change."], "members": [{"member": "Ba", "note": "The field switches it in r²SCAN+rVV10 and PBEsol. Its own record lists a doubt.", "r²SCAN+rVV10": 177.0, "PBEsol": 169.0, "LDA": 158.0}, {"member": "Ca", "note": "Its own record lists a doubt.", "r²SCAN+rVV10": 103.0, "PBEsol": 112.0, "LDA": 83.8}, {"member": "Sr", "note": "Its own record lists a doubt.", "r²SCAN+rVV10": 136.0, "PBEsol": 142.0, "LDA": 113.0}], "agreement": {"margin": 4.7, "all methods": {"on_each_member's_sign": {"agree": 3, "disagree": 0}, "on_each_pair's_order": {"agree": 3, "disagree": 0}}, "PBEsol against r²SCAN+rVV10": {"on_each_member's_sign": {"agree": 3, "disagree": 0}, "on_each_pair's_order": {"agree": 3, "disagree": 0}, "mean_difference": 2.33, "mean_absolute_difference_as_percent_of_the_mean_size": 5.5, "mean_absolute_difference_in_changes_between_members_as_percent_of_their_mean_size": 23.0}, "LDA against r²SCAN+rVV10": {"on_each_member's_sign": {"agree": 3, "disagree": 0}, "on_each_pair's_order": {"agree": 3, "disagree": 0}, "mean_difference": -20.4, "mean_absolute_difference_as_percent_of_the_mean_size": 14.7, "mean_absolute_difference_in_changes_between_members_as_percent_of_their_mean_size": 5.4}}}, {"quantity": "the gap, in eV", "methods_and_checks": ["DFT in VASP at 0 K, in small ordered cells, from structures that the learned potential PET-MAD proposed. Each functional has its own relaxations, but for the hybrids and any G₀W₀, which are on the r²SCAN+rVV10 structures. Of the checks against measurements that bear on such cells, HSE06 passed 1 and missed none, as the members' records say. A doped cell is one arrangement in one shape of cell, either of which can decide the sign of a change."], "members": [{"member": "Ba", "note": "Its own record lists a doubt.", "r²SCAN+rVV10": 2.51, "PBEsol": 2.09, "LDA": 1.99, "HSE06": 3.63, "dielectric-dependent hybrid": 3.65}, {"member": "Ca", "note": "Its own record lists a doubt.", "r²SCAN+rVV10": 2.86, "PBEsol": 2.5, "LDA": 2.48, "HSE06": 4.04, "dielectric-dependent hybrid": 4.04}, {"member": "Sr", "note": "Its own record lists a doubt.", "r²SCAN+rVV10": 2.52, "PBEsol": 2.2, "LDA": 2.15, "HSE06": 3.66, "dielectric-dependent hybrid": 3.67}], "agreement": {"margin": 0.02, "all methods": {"on_each_member's_sign": {"agree": 3, "disagree": 0}, "on_each_pair's_order": {"agree": 2, "disagree": 0, "too_close_to_tell": 1}}, "PBEsol against r²SCAN+rVV10": {"on_each_member's_sign": {"agree": 3, "disagree": 0}, "on_each_pair's_order": {"agree": 2, "disagree": 0, "too_close_to_tell": 1}, "mean_difference": -0.367, "mean_absolute_difference_as_percent_of_the_mean_size": 13.9, "mean_absolute_difference_in_changes_between_members_as_percent_of_their_mean_size": 28.6}, "LDA against r²SCAN+rVV10": {"on_each_member's_sign": {"agree": 3, "disagree": 0}, "on_each_pair's_order": {"agree": 2, "disagree": 0, "too_close_to_tell": 1}, "mean_difference": -0.423, "mean_absolute_difference_as_percent_of_the_mean_size": 16.1, "mean_absolute_difference_in_changes_between_members_as_percent_of_their_mean_size": 42.9}, "HSE06 against r²SCAN+rVV10": {"on_each_member's_sign": {"agree": 3, "disagree": 0}, "on_each_pair's_order": {"agree": 2, "disagree": 0, "too_close_to_tell": 1}, "mean_difference": 1.15, "mean_absolute_difference_as_percent_of_the_mean_size": 43.6, "mean_absolute_difference_in_changes_between_members_as_percent_of_their_mean_size": 17.1}, "dielectric-dependent hybrid against r²SCAN+rVV10": {"on_each_member's_sign": {"agree": 3, "disagree": 0}, "on_each_pair's_order": {"agree": 2, "disagree": 0, "too_close_to_tell": 1}, "mean_difference": 1.16, "mean_absolute_difference_as_percent_of_the_mean_size": 44.0, "mean_absolute_difference_in_changes_between_members_as_percent_of_their_mean_size": 11.4}}}]}